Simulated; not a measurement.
{"formula": "Ba2SrY2Cu2PtO10", "space_group": "C2/m", "property": "electronic permittivity and Born charges", "method": {"name": "HSE06 perturbation theory, with the ions held, on the structure from r²SCAN, in its magnetic order", "program": "dft", "known_error": "In our tests of HSE06 on 15 magnetic insulators, beside four in which it gave no value or didn't finish, the electronic permittivity was typically 6% from the measured one, and no crystal's mean error was much over 10%, except in two compounds of Eu, whose values were 20 and 51% too high."}, "notes": ["The indices and the reflectance, at normal incidence, hold well below the gap and above the vibrations, and the polarisability is by Clausius and Mossotti's relation. A single permittivity is a mean over directions, and the single index and the reflectance follow from the mean electronic permittivity. The principal indices are listed lowest first, and the birefringence is their spread.", "Tensors have x along a and y in the plane of a and b, and a Born tensor is that of the atom at its site's listed position, with a row for each direction of the field. An element's sites are numbered in the structure's order.", "The structure's stability wasn't tested in HSE06.", "The values leave out spin–orbit coupling.", "The remaining notes are on the crystal's structure and ground state.", "r²SCAN can choose the wrong magnetic order, or give one to a crystal that really has none."], "caution": "The crystal's structure or ground state is in some doubt; see the notes after the results.", "structure": {"cell": {"a": 12.426, "b": 5.737, "c": 7.34, "beta": 105.43}, "sites": [["Ba", "4i", 0.1502, 0, 0.5282], ["Sr", "2a", 0, 0, 0], ["Y", "4i", 0.3099, 0, 0.1253], ["Cu", "4i", 0.4148, 0, 0.8053], ["Pt", "2d", 0, 0.5, 0.5], ["O", "4i", 0.3332, 0, 0.4518], ["O", "8j", 0.0187, 0.2754, 0.7211], ["O", "8j", 0.1755, 0.2637, 0.1205]], "relaxed_in": "r²SCAN", "starting_structure": "a calculated one from the Materials Project"}, "values": {"electronic_permittivity": 4.27, "refractive_index": 2.07, "principal_refractive_indices": [2.007, 2.022, 2.167], "birefringence": 0.16, "reflectance_below_the_gap": 0.121, "electronic_polarisability_Å3_per_formula_unit": 31.4, "electronic_permittivity_tensor": [[4.53, 0, -0.27], [0, 4.03, 0], [-0.27, 0, 4.25]], "born_charges_e": [{"site": "Ba", "mean": 2.88, "tensor": [[3.29, 0, -0.08], [0, 3.16, 0], [0.06, 0, 2.19]]}, {"site": "Sr", "mean": 2.82, "tensor": [[2.37, 0, 0.11], [0, 3.12, 0], [-0.05, 0, 2.97]]}, {"site": "Y", "mean": 3.7, "tensor": [[3.83, 0, 0.14], [0, 3.32, 0], [0.04, 0, 3.96]]}, {"site": "Cu", "mean": 1.74, "tensor": [[2.21, 0, -0.75], [0, 1.57, 0], [-0.97, 0, 1.43]]}, {"site": "Pt", "mean": 2.31, "tensor": [[2.43, 0, -0.3], [0, 1.59, 0], [-0.13, 0, 2.91]]}, {"site": "O1", "mean": -2.24, "tensor": [[-3.27, 0, -0.08], [0, -1.51, 0], [-0.12, 0, -1.94]]}, {"site": "O2", "mean": -2.02, "tensor": [[-1.77, 0.02, 0.24], [-0.02, -2.04, 0.41], [0.25, 0.48, -2.25]]}, {"site": "O3", "mean": -2.3, "tensor": [[-2.47, 0.61, 0.19], [0.69, -2.41, 0.16], [0.28, 0.08, -2.04]]}]}, "ground_state": {"method": "r²SCAN", "program": "dft", "energy_above_hull_meV_per_atom": 0, "magnetic_order": "antiferromagnetic"}, "notes_on_the_results": {"notes": ["The remaining notes are on the crystal's structure and ground state.", "Without a U, the gap in r²SCAN of a compound with moments on an open d shell can be several times too narrow."]}, "run_times": {"this_property": ["HSE06 single point (18 atoms, 3×3×3 k-mesh, spin-polarised): 46 s on 16 vCPUs (AMD EPYC).", "HSE06 DFPT permittivity and Born charges with their ground state (18 atoms, 3×3×3 k-mesh, further k-points of its own for the field's response, spin-polarised): 6.8 min on 32 vCPUs (AMD EPYC).", "Together these used 3.8 vCPU-hours."]}}